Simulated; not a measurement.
{"formula": "AlRhO4", "space_group": "I4_1md", "property": "plasma frequency and Fermi velocity", "method": {"name": "r²SCAN", "program": "The DFT code and BoltzTraP2 26.3.1", "known_error": "In our tests on 28 metals, its plasma frequencies missed the measured ones by 13% in the median and were mostly too high, most of all in the magnets Fe and FeSn, at 1.7 and 2.6 times the measured."}, "notes": ["BoltzTraP2 interpolated the bands from 693 irreducible k-points. The sums over the Fermi surface are at 300 K, without spin–orbit coupling, averaged over magnetic domains. The plasma frequency is Drude's, unscreened. All electrons are taken to have one mean free path λ, which isn't calculated. Correlations that make electrons heavier are left out.", "These are the figures of the magnetic order that is given, and can change much with that order.", "The remaining notes are on the crystal's structure and ground state.", "Without a U, r²SCAN can turn an insulating oxide or halide with moments into a metal.", "r²SCAN can give a metal moments that are too large, or that the real one lacks, and can choose the wrong order."], "caution": "Some of these results are doubtful; see the notes after them.", "values": {"plasma_frequency_eV": 0.71, "rms_fermi_velocity_1e5_m_per_s": 1.15, "resistivity_times_mean_free_path_1e-16_ohm_m2": 123, "lowest_plasma_frequency_eV": 0.57, "highest_plasma_frequency_eV": 0.78, "resistivity_times_mean_free_path_along_best_axis_1e-16_ohm_m2": 110, "resistivity_times_mean_free_path_along_worst_axis_1e-16_ohm_m2": 161}, "structure": {"cell": {"a": 6.265, "c": 5.898}, "sites": [["Al", "4a", 0, 0, 0], ["Rh", "4a", 0, 0, 0.4871], ["O", "8b", 0, 0.1939, 0.7482], ["O", "8b", 0, 0.1989, 0.2347]], "relaxed_in": "r²SCAN", "starting_structure": "a calculated one from the Alexandria database"}, "ground_state": {"method": "r²SCAN", "program": "dft", "energy_above_hull_meV_per_atom": 73, "magnetic_order": "antiferromagnetic"}, "notes_on_the_results": {"notes": ["The plasma frequency is 0.78 eV in the ab plane and 0.57 along c, with a root mean square of 0.71. On their own k-mesh, these sums have 0.14 states per eV and atom at the Fermi level.", "The resistivity times λ is 110 × 10⁻¹⁶ Ω m² in the ab plane and 161 along c, with a harmonic mean of 123.", "In this method it has few carriers, whose number rests on a slight overlap of the bands, so these figures are only rough.", "The remaining notes are on the crystal's structure and ground state.", "The ground state leaves out spin–orbit coupling, which is strong on Rh, and can change or remove the moments, and with them the order and any gap."]}, "run_times": {"this_property": ["r²SCAN single point with band energies, 6 runs (24 atoms, 384 k-points, spin-polarised): from 57 s (bands at 101 k-points) to 2.0 min (bands at 320 k-points) on 16 vCPUs (AMD EPYC), summing to 9.0 min.", "BoltzTraP2, band interpolation and Boltzmann transport, 3 runs (24 atoms, 12 bands): from 4 s (101 irreducible k-points) to 6 s (693 irreducible k-points) on 4 vCPUs (AMD EPYC), summing to 15 s.", "Together these used 2.4 vCPU-hours."]}}